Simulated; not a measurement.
{"material": "amorphous SiO₂/largely crystalline HfO₂ with an oxide layer of Bi, at 10.9×10¹⁴ cations/cm²", "family": "thinner and thicker dipole layers between amorphous silica and largely crystalline hafnia", "design": {"dopant": "Bi", "codopant": null, "share": 50, "cations": 12}, "added_cations_1e14_per_cm2": {"Bi": 10.88}, "method": "Learned potentials made this structure. NEP89 quenched the two films, and PET-MAD relaxed them, and then, with every mass set to 25 u, melted the middle of the stack at 5000 K, held it at 3200 K for 4.5 ps, cooled it to 1400 K in 9 ps and then to 100 K, and relaxed it. r²SCAN at 500 eV (PAW, Γ point, dipole correction) then relaxed it for up to 12 steps, towards 0.12 eV/Å. Atoms tagged 0 stayed where the potentials put them, and those tagged 2 moved as one body. The undoped stacks' and crystalline oxides' values were calculated beforehand in the DFT code, with the same PAW files. A threshold shift is the vacuum step of a blank, which is the same stack with a layer of HfO₂, less this stack's. The blank's layer has as many cations as this one. What HSE06 adds to the blank is taken from a blank with eight. No cell was tested for whether bonds still join the silica to the hafnia.", "check_against_measurements": "At this dose the method failed its check. With La, Al and Y, mean shifts from the blank were 0.37 V off, where predicting no shift gives 0.29, though the three came out in the measured order. From the stack with no layer, which wasn't the check's zero, they were 0.20 V off. The measured values were interpolated or scaled from other doses, and the other elements and quantities are unchecked at this one. No measured shift was compared for Bi.", "limits": "There is no silicon channel, gate metal or fixed charge, and the layer was put at the interface by hand. The potentials have no explicit long-range electrostatics. PET-MAD's energies favour large dipoles more than r²SCAN's do, so it probably exaggerates differences between layers. The slab's free faces can set its gap. The melt's height is fixed by an assumed volume for each oxide, which the added thickness mostly repeats.", "note": "This is one small glass. Its step scatters from glass to glass by 0.6 to 1.2 V, depending on the layer, so only the mean of many is a prediction. A state's shares are as the DFT code divides it among the atoms, and another division would give other shares.", "zero_of_the_shifts": "The blank only adds HfO₂ to HfO₂, which should shift nothing, yet its vacuum step lies 0.41 ± 0.05 V from that of the stack with no layer, for an unknown cause. So the zero of these shifts is unsure by about that much, and those from the blank were mostly more negative than the measured ones.", "threshold_shift_of_all_cells_V": {"mean": -0.987, "standard_error": 0.062, "cells": 127, "mean_from_the_stack_with_no_layer": -0.577}, "r2SCAN": {"vacuum_step_hafnia_less_silica_eV": 0.236, "slab_gap_eV": 2.454, "highest_filled_state_shares": {"O": 0.78, "Si": 0.0, "Hf": 0.05, "Bi": 0.17}, "lowest_empty_state_shares": {"O": 0.44, "Si": 0.03, "Hf": 0.01, "Bi": 0.52}, "threshold_shift_V": -1.786, "largest_force_left_eV_per_angstrom": 0.594, "dopants": {"Bi": {"effective_coordination_number": 3.77, "oxygen_bond_angstrom": 2.188, "share_of_its_oxygens_on_Si": 0.41, "share_of_its_oxygens_on_Hf": 0.53}}, "Si_O_Si_bridges": 39, "oxygens_on_one_Si": 18, "O_O_bonds": 0}, "structure_from_the_learned_potentials": {"cell_angstrom": [10.5, 10.5, 31.0], "elements": "O Si Si O O O Si O O O O Si O Si Si O Si Si O O O Si Si O O O O O O O O O Si O O O Si Si O O O Si O O O O Si O Si O Si O O O O Si O O Si Si O O Si Si O O Si O Si O O O Hf O O Hf O O Hf O O O Hf Hf Hf O O Hf O O Hf O O Hf O O O Hf O O O O O O Hf Hf O O O O O O O O O O O Hf Hf O O O O O O Hf Hf O O Hf O O Hf Hf Hf O O O O Hf O Hf Hf Hf Bi Bi O O Bi Bi Bi O O Bi O Bi O O Bi O O Bi Bi O O O O O Bi O O O O Bi", "tags": "110111100111101011111011101101111001010000000011000001100111110010010000122122112221122122111222111111122111211212221221112122122211222221111221111111111111111111111111111111", "positions_angstrom": [[1.71, 2.608, 9.414], [1.855, 8.163, 9.285], [0.545, 3.571, 8.741], [0.764, 2.409, 11.854], [10.179, 3.931, 10.083], [5.884, 3.846, 12.015], [4.86, 2.648, 11.57], [4.433, 6.752, 5.154], [5.133, 9.379, 5.65], [7.697, 9.848, 13.028], [4.85, 5.492, 9.408], [7.925, 8.797, 11.856], [4.159, 2.216, 15.26], [8.955, 9.348, 6.79], [4.841, 9.316, 17.647], [5.259, 4.156, 5.21], [0.888, 6.892, 15.203], [5.257, 1.41, 14.389], [10.33, 8.14, 15.138], [5.202, 2.15, 10.039], [9.106, 7.771, 12.406], [8.358, 6.497, 8.044], [3.709, 9.937, 10.951], [4.146, 5.615, 17.144], [4.997, 1.573, 12.756], [4.256, 7.725, 7.591], [8.914, 6.566, 9.54], [8.484, 9.433, 10.448], [6.817, 6.023, 7.968], [3.967, 8.667, 16.422], [4.203, 0.226, 18.082], [6.689, 2.002, 14.865], [5.797, 0.768, 9.323], [9.848, 2.943, 7.766], [9.446, 10.3, 8.004], [3.826, 9.018, 12.299], [4.066, 5.213, 5.588], [2.14, 2.221, 10.943], [5.896, 3.523, 7.62], [5.955, 1.586, 5.695], [10.474, 4.151, 5.477], [6.244, 3.152, 6.074], [1.408, 8.662, 7.827], [2.59, 8.597, 5.587], [10.284, 9.016, 5.865], [8.441, 7.936, 7.364], [7.409, 4.079, 11.463], [9.824, 1.2, 10.15], [6.064, 0.06, 6.308], [7.864, 3.404, 5.888], [1.165, 8.214, 6.294], [2.559, 4.74, 5.14], [1.379, 4.453, 7.643], [7.391, 0.965, 9.289], [2.74, 0.732, 11.109], [1.242, 4.994, 6.092], [0.971, 6.608, 6.123], [2.504, 6.632, 9.2], [9.864, 2.561, 10.987], [8.791, 0.16, 9.454], [5.214, 10.209, 10.406], [7.161, 4.265, 9.868], [9.262, 3.897, 6.552], [3.867, 6.323, 8.381], [3.092, 9.064, 9.765], [5.434, 0.229, 7.808], [4.122, 8.143, 5.993], [0.709, 8.202, 10.382], [6.134, 4.733, 8.681], [9.126, 5.378, 7.194], [7.634, 10.082, 6.151], [3.843, 5.244, 7.187], [3.67, 2.336, 20.326], [5.554, 7.752, 24.043], [5.552, 10.475, 23.85], [0.294, 2.414, 20.464], [9.053, 7.751, 24.042], [7.305, 5.265, 25.804], [7.322, 3.212, 16.295], [0.117, 5.754, 14.198], [9.056, 10.475, 23.85], [0.302, 2.825, 25.854], [9.053, 3.972, 25.431], [8.902, 5.015, 21.567], [7.461, 2.544, 19.666], [3.802, 5.266, 25.805], [9.051, 2.501, 24.042], [3.747, 7.632, 20.472], [3.802, 8.074, 25.857], [7.303, 2.824, 25.86], [8.879, 10.381, 21.739], [3.954, 3.854, 21.649], [7.262, 6.223, 22.28], [9.054, 9.222, 25.433], [0.304, 8.074, 25.856], [0.304, 0.016, 25.807], [9.16, 3.572, 20.013], [2.004, 4.988, 21.714], [5.126, 5.937, 19.996], [1.992, 3.731, 16.011], [8.078, 1.926, 17.678], [0.041, 9.231, 21.57], [0.224, 3.932, 21.928], [0.302, 5.266, 25.805], [2.054, 3.972, 25.431], [3.486, 8.866, 14.552], [3.797, 6.422, 22.206], [5.655, 1.543, 20.22], [7.303, 0.014, 25.807], [0.312, 1.16, 22.162], [8.678, 10.277, 15.647], [9.055, 5.225, 23.847], [3.762, 1.15, 22.158], [2.054, 10.474, 23.85], [5.554, 5.226, 23.848], [5.554, 2.501, 24.044], [7.348, 1.241, 22.292], [5.554, 3.972, 25.431], [7.303, 6.637, 24.331], [4.145, 9.196, 21.676], [8.941, 6.262, 20.106], [0.399, 6.446, 22.089], [2.054, 2.5, 24.042], [0.5, 2.212, 18.344], [3.803, 2.825, 25.857], [3.803, 1.385, 24.333], [5.584, 5.132, 21.791], [7.304, 8.073, 25.858], [2.052, 5.226, 23.848], [2.054, 9.222, 25.432], [2.066, 1.068, 20.215], [6.397, 9.436, 17.18], [0.302, 6.636, 24.33], [5.554, 9.222, 25.433], [0.302, 1.386, 24.332], [2.053, 7.752, 24.04], [3.803, 0.016, 25.808], [2.023, 10.094, 14.616], [1.956, 3.598, 20.207], [2.06, 10.225, 21.665], [8.989, 1.026, 20.057], [7.302, 1.386, 24.333], [3.803, 6.637, 24.33], [5.687, 0.069, 21.723], [0.194, 7.553, 20.184], [4.318, 5.151, 15.097], [6.38, 4.916, 15.556], [0.096, 1.391, 15.661], [0.432, 3.289, 14.74], [7.052, 9.125, 15.175], [8.479, 5.984, 14.323], [5.194, 10.284, 14.6], [1.058, 6.344, 16.692], [2.848, 1.501, 16.977], [6.681, 3.909, 18.19], [4.833, 7.07, 11.962], [3.316, 3.208, 11.505], [7.019, 3.899, 21.166], [10.217, 6.514, 11.14], [2.206, 6.224, 20.071], [3.62, 2.932, 18.319], [2.116, 4.8, 17.961], [9.767, 0.653, 17.65], [8.082, 5.269, 12.311], [4.812, 8.203, 18.842], [7.231, 9.379, 21.286], [8.456, 2.828, 11.718], [6.631, 7.862, 11.504], [6.064, 6.044, 18.172], [8.95, 4.057, 15.457], [4.99, 7.12, 14.044], [2.313, 7.19, 14.464], [2.167, 8.817, 20.222], [10.342, 10.115, 14.242]]}, "structure_after_r2SCAN": {"cell_angstrom": [10.5, 10.5, 31.0], "elements": "O Si Si O O O Si O O O O Si O Si Si O Si Si O O O Si Si O O O O O O O O O Si O O O Si Si O O O Si O O O O Si O Si O Si O O O O Si O O Si Si O O Si Si O O Si O Si O O O Hf O O Hf O O Hf O O O Hf Hf Hf O O Hf O O Hf O O Hf O O O Hf O O O O O O Hf Hf O O O O O O O O O O O Hf Hf O O O O O O Hf Hf O O Hf O O Hf Hf Hf O O O O Hf O Hf Hf Hf Bi Bi O O Bi Bi Bi O O Bi O Bi O O Bi O O Bi Bi O O O O O Bi O O O O Bi", "tags": "110111100111101011111011101101111001010000000011000001100111110010010000122122112221122122111222111111122111211212221221112122122211222221111221111111111111111111111111111111", "positions_angstrom": [[1.681, 2.578, 9.381], [1.848, 8.168, 9.296], [0.545, 3.571, 8.741], [0.724, 2.419, 11.826], [10.184, 3.963, 10.072], [5.817, 3.864, 11.955], [4.802, 2.684, 11.467], [4.433, 6.752, 5.154], [5.133, 9.379, 5.65], [7.554, 10.103, 12.722], [4.846, 5.487, 9.398], [7.799, 8.911, 11.708], [3.947, 2.342, 14.862], [8.955, 9.348, 6.79], [5.209, 9.845, 17.433], [5.259, 4.156, 5.21], [0.74, 7.19, 15.106], [5.131, 1.441, 14.201], [10.351, 8.558, 14.998], [5.128, 2.211, 9.927], [8.95, 7.917, 12.346], [8.358, 6.497, 8.044], [3.678, 9.975, 10.949], [4.016, 5.811, 16.726], [4.938, 1.531, 12.561], [4.256, 7.725, 7.591], [8.919, 6.564, 9.53], [8.405, 9.415, 10.271], [6.817, 6.023, 7.968], [4.284, 8.758, 16.547], [4.71, 0.853, 17.117], [6.528, 2.093, 14.666], [5.766, 0.814, 9.302], [9.848, 2.943, 7.766], [9.446, 10.3, 8.004], [3.756, 9.081, 12.303], [4.066, 5.213, 5.588], [2.096, 2.227, 10.918], [5.896, 3.523, 7.62], [5.955, 1.586, 5.695], [10.474, 4.151, 5.477], [6.244, 3.152, 6.074], [1.408, 8.662, 7.827], [2.59, 8.597, 5.587], [10.284, 9.016, 5.865], [8.441, 7.936, 7.364], [7.354, 4.124, 11.461], [9.756, 1.235, 10.149], [6.064, 0.06, 6.308], [7.864, 3.404, 5.888], [1.165, 8.214, 6.294], [2.559, 4.74, 5.14], [1.379, 4.453, 7.643], [7.359, 1.044, 9.25], [2.665, 0.738, 11.091], [1.242, 4.994, 6.092], [0.971, 6.608, 6.123], [2.504, 6.641, 9.192], [9.82, 2.606, 10.968], [8.742, 0.21, 9.408], [5.172, 10.273, 10.384], [7.161, 4.256, 9.852], [9.262, 3.897, 6.552], [3.867, 6.323, 8.381], [3.085, 9.078, 9.759], [5.434, 0.229, 7.808], [4.122, 8.143, 5.993], [0.711, 8.206, 10.402], [6.134, 4.733, 8.681], [9.126, 5.378, 7.194], [7.634, 10.082, 6.151], [3.843, 5.244, 7.187], [3.564, 2.83, 19.95], [5.439, 8.333, 23.51], [5.438, 11.056, 23.317], [0.181, 2.921, 20.066], [8.939, 8.333, 23.509], [7.191, 5.847, 25.271], [7.174, 3.305, 16.077], [-0.082, 6.106, 14.108], [8.941, 11.056, 23.317], [0.188, 3.406, 25.321], [8.939, 4.554, 24.898], [8.742, 5.474, 21.094], [7.296, 2.767, 19.54], [3.688, 5.847, 25.272], [8.937, 3.082, 23.509], [3.644, 8.23, 19.965], [3.688, 8.655, 25.324], [7.188, 3.405, 25.327], [8.792, 10.748, 21.304], [3.859, 4.429, 21.152], [7.159, 6.768, 21.727], [8.94, 9.803, 24.9], [0.19, 8.655, 25.323], [0.19, 0.598, 25.274], [8.941, 3.893, 19.738], [1.893, 5.555, 21.227], [4.977, 6.585, 19.402], [1.967, 4.199, 15.534], [7.896, 2.12, 17.492], [-0.02, 9.693, 21.088], [0.115, 4.488, 21.461], [0.188, 5.848, 25.272], [1.94, 4.553, 24.898], [3.647, 8.867, 14.69], [3.672, 6.988, 21.66], [5.411, 1.831, 19.723], [7.189, 0.596, 25.274], [0.203, 1.663, 21.689], [8.819, 10.869, 15.225], [8.941, 5.807, 23.314], [3.64, 1.667, 21.674], [1.94, 11.056, 23.317], [5.44, 5.807, 23.315], [5.44, 3.082, 23.511], [7.242, 1.786, 21.581], [5.44, 4.554, 24.898], [7.188, 7.218, 23.798], [3.833, 9.66, 21.406], [8.964, 6.61, 19.578], [0.366, 7.021, 21.554], [1.94, 3.082, 23.509], [0.258, 2.784, 17.926], [3.689, 3.406, 25.324], [3.689, 1.967, 23.8], [5.446, 5.753, 21.247], [7.19, 8.655, 25.325], [1.938, 5.807, 23.315], [1.939, 9.803, 24.899], [1.95, 1.553, 19.722], [6.764, 9.706, 16.966], [0.188, 7.217, 23.797], [5.44, 9.804, 24.9], [0.188, 1.967, 23.798], [1.939, 8.334, 23.507], [3.689, 0.597, 25.275], [2.224, 10.177, 14.755], [1.844, 4.082, 19.793], [1.9, 10.698, 21.182], [8.995, 1.333, 19.617], [7.188, 1.968, 23.8], [3.688, 7.218, 23.797], [5.496, 0.374, 21.2], [0.119, 8.002, 19.606], [4.062, 5.121, 14.772], [6.242, 4.976, 15.254], [0.426, 1.736, 15.303], [0.337, 3.626, 14.399], [7.355, 9.459, 14.925], [8.209, 6.082, 14.311], [5.193, 10.331, 14.462], [0.733, 6.69, 16.625], [2.854, 1.7, 16.665], [6.493, 4.167, 17.869], [4.742, 7.166, 11.928], [3.257, 3.247, 11.439], [6.776, 4.4, 20.696], [10.114, 6.604, 11.22], [2.103, 6.722, 19.5], [3.536, 3.276, 17.91], [1.948, 5.094, 17.639], [9.716, 1.044, 17.429], [7.954, 5.361, 12.287], [5.031, 9.442, 19.011], [7.124, 9.743, 21.046], [8.447, 2.916, 11.739], [6.524, 7.944, 11.381], [5.982, 6.206, 17.596], [8.83, 4.189, 15.293], [4.969, 7.251, 13.982], [2.27, 7.314, 14.491], [2.067, 9.357, 19.622], [10.665, 10.441, 14.051]]}, "run_times": ["melt and quench of 2 cells with the learned potential PET-MAD, 64 runs (174 atoms): 2,103 to 5,799 s each on 4 vCPUs (AMD EPYC, Intel Xeon).", "r²SCAN relaxation, 127 runs (174 atoms): 125 to 728 s each on 16 vCPUs (AMD EPYC, Intel Xeon).", "HSE06 single point, 4 runs (174 atoms): 515 to 901 s each on 16 vCPUs (AMD EPYC)."]}